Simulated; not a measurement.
{"formula": "Cs3DyY2S6", "space_group": "C2/m", "property": "effective masses", "method": {"name": "r²SCAN+rVV10 without spin–orbit coupling or phonons, as the bare bands' conductivity masses, averaged over each edge's carriers at 300 K", "program": "Our DFT code and BoltzTraP2 26.3.1", "known_error": "We have no test with 4f electrons in the core, and in our tests against HSE06 with spin–orbit coupling, r²SCAN's mean masses were 8% off for the electrons of 12 semiconductors and 13% off for the holes of nine, which were mostly too light."}, "notes": ["A carrier's mass is the harmonic mean over directions.", "The distance to the next band is the least at one k-point, among the states within 0.1 eV of the edge.", "Real 4f levels, which are left out, can lie within the gap, and then take the place of a band edge.", "Spin–orbit coupling splits a degenerate valence top, and can make the holes' density-of-states mass lighter.", "Coordinates of k are in the reciprocal axes of the conventional cell.", "The remaining notes are on the crystal's structure and ground state.", "Dy is calculated as trivalent, with its 4f electrons held in the core, so their moment and levels are left out. Its PAW file is pslibrary's, regenerated with an added f projector that was set by agreement with VASP.", "The gap in r²SCAN+rVV10 is usually too narrow, but the 4f levels that are left out, above all Pr's and Tb's, can really lie inside a wide gap, and make the real one narrower still."], "values": {"electron_mass_mₑ": 0.48, "electron_masses_by_direction_mₑ": {"along a": 0.44, "along b": 0.45, "normal to the ab plane": 0.57}, "electron_density_of_states_mass_mₑ": 1.2, "effective_density_of_conduction_states_at_300_K_per_cm3": 3.2e+19, "conduction_bottom_at": "zone-boundary point k = (0.5, 0.5, −0.5)", "distance_to_the_next_conduction_band_eV": 0.57, "hole_mass_mₑ": 1.0, "hole_masses_by_direction_mₑ": {"along a": 0.73, "along b": 0.73, "normal to the ab plane": 4.7}, "hole_density_of_states_mass_mₑ": 1.9, "effective_density_of_valence_states_at_300_K_per_cm3": 6.8e+19, "valence_top_at": "Γ", "distance_to_the_next_valence_band_eV": 0.0}, "structure": {"cell": {"a": 7.03, "b": 12.176, "c": 8.356, "beta": 106.29}, "sites": [["Cs", "2a", 0, 0, 0], ["Cs", "4g", 0, 0.3332, 0], ["Dy", "2d", 0, 0.5, 0.5], ["Y", "4h", 0, 0.1667, 0.5], ["S", "4i", 0.2282, 0, 0.6831], ["S", "8j", 0.2273, 0.3336, 0.683]], "relaxed_in": "r²SCAN+rVV10", "starting_structure": "a calculated one from the Alexandria database"}, "ground_state": {"method": "r²SCAN+rVV10", "program": "our DFT code", "energy_above_hull_meV_per_atom": 3, "magnetic_order_without_4f_moments": "none"}, "notes_on_the_results": {"notes": ["Two bands meet at the valence top, to within 5 meV."]}, "run_times": {"this_property": ["Our DFT code, r²SCAN+rVV10 single point with band energies, 6 runs (12 atoms, 30 k-points): from 9 s (bands at 49 k-points) to 52 s (bands at 260 k-points) on 16 vCPUs (Intel Xeon), summing to 2.9 min.", "BoltzTraP2, band interpolation and Boltzmann transport (12 atoms, 6 bands, 610 irreducible k-points): 43 s on 4 vCPUs (AMD EPYC).", "Together these used 49 vCPU-minutes."]}}